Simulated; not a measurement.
{"formula": "Y2Si2O7", "space_group": "P-1", "property": "Seebeck coefficient against doping and temperature", "of": {"carriers": "holes"}, "method": {"name": "Boltzmann equation at a constant relaxation time, on r²SCAN's bands with spin–orbit coupling", "program": "The DFT code and BoltzTraP2 26.3.1", "known_error": "In our only tests with gaps over 1 eV in r²SCAN, on three oxides and TiCoSb, whose gaps reach 2.2 eV, it fell short of all 14 measured coefficients, typically by a third. Our checks add no k-points between the lines that a note describes, so a value can occasionally be off by several times what they show, above all where many bands cross near an edge, as in a supercell."}, "notes": ["Each mass is that of one parabolic band with as many holes and the same conductivity or Seebeck coefficient.", "While one sign of carrier conducts, the coefficient depends on how the relaxation time changes with energy, and not on its length. The second set of values has scattering in proportion to the density of states, which in doped crystals missed measurements by more, nearly always falling short, and sometimes had the wrong sign.", "Doping only moves the Fermi level in the static crystal's bands, which is crude at 10²¹ per cm³. Phonon drag and polarons are left out, and whether the crystal can be so doped or so heated isn't calculated.", "The remaining notes are on the crystal's structure and ground state.", "A real form can lie above another if it is made at high pressure or temperature. DFT can also misrank two forms, as r²SCAN puts rutile above anatase, and hcp Co above bcc.", "The gap in r²SCAN is typically 20 to 30% too narrow, by our tests."], "caution": "Some of these results are doubtful; see the notes after them.", "values": {"net_doping_per_cm3": [1e+18, 1e+19, 1e+20, 1e+21], "seebeck_coefficient_microvolt_per_K": {"300 K": [710, 511, 313, 111], "600 K": [763, 564, 366, 169], "900 K": [794, 595, 397, 199]}, "seebeck_coefficient_with_scattering_by_density_of_states_microvolt_per_K": {"300 K": [724, 526, 329, 149], "600 K": [798, 600, 402, 206], "900 K": [817, 619, 420, 218]}, "seebeck_coefficient_by_axis_microvolt_per_K": {"best conducting": {"300 K": [718, 520, 321, 116], "600 K": [766, 568, 369, 171], "900 K": [794, 596, 397, 198]}, "second": {"300 K": [680, 482, 283, 87], "600 K": [745, 546, 348, 155], "900 K": [783, 584, 386, 191]}, "third": {"300 K": [698, 500, 304, 121], "600 K": [786, 587, 390, 203], "900 K": [923, 725, 528, 350]}}, "conductivity_over_relaxation_time_1e18_per_ohm_m_s": {"300 K": [0.0014, 0.014, 0.14, 1.1], "600 K": [0.00097, 0.0097, 0.096, 0.85], "900 K": [0.00083, 0.0083, 0.082, 0.77]}, "conductivity_over_relaxation_time_by_axis_1e18_per_ohm_m_s": {"best conducting": {"300 K": [0.0033, 0.033, 0.33, 2.7], "600 K": [0.0024, 0.024, 0.24, 2.1], "900 K": [0.0021, 0.021, 0.2, 1.9]}, "second": {"300 K": [0.00092, 0.0091, 0.087, 0.56], "600 K": [0.00052, 0.0052, 0.051, 0.42], "900 K": [0.00041, 0.0041, 0.041, 0.37]}, "third": {"300 K": [3.1e-05, 0.00031, 0.003, 0.022], "600 K": [2.2e-05, 0.00022, 0.0021, 0.02], "900 K": [2.5e-05, 0.00025, 0.0026, 0.026]}}, "fermi_level_below_the_valence_band_top_eV": {"300 K": [-0.17, -0.11, -0.05, 0.02], "600 K": [-0.38, -0.26, -0.14, -0.01], "900 K": [-0.6, -0.42, -0.24, -0.05]}, "conductivity_mass_in_electron_masses": {"300 K": [20, 20, 20, 25], "600 K": [29, 29, 29, 33], "900 K": [34, 34, 34, 37]}, "seebeck_mass_in_electron_masses": {"300 K": [5.3, 5.3, 5.2, 4.1], "600 K": [4.0, 4.0, 4.0, 3.6], "900 K": [3.4, 3.4, 3.4, 3.2]}, "highest_power_factor_over_relaxation_time_1e10_W_per_m_K2_s": {"300 K": 1.9, "600 K": 2.5, "900 K": 3.0}, "doping_at_that_power_factor_per_cm3": {"300 K": 4e+20, "600 K": 8e+20, "900 K": 1e+21}, "seebeck_coefficient_at_that_power_factor_microvolt_per_K": {"300 K": 192, "600 K": 188, "900 K": 199}, "gap_of_these_bands_eV": 5.47}, "structure": {"cell": {"a": 6.608, "b": 6.637, "c": 12.031, "alpha": 94.32, "beta": 91.03, "gamma": 91.83}, "sites": [["Y", "2i", 0.0496, 0.328, 0.1155], ["Y", "2i", 0.1168, 0.0909, 0.3584], ["Y", "2i", 0.3278, 0.8264, 0.1086], ["Y", "2i", 0.3693, 0.219, 0.6332], ["Si", "2i", 0.1442, 0.6262, 0.3808], ["Si", "2i", 0.1549, 0.1486, 0.8844], ["Si", "2i", 0.3775, 0.7251, 0.5947], ["Si", "2i", 0.4882, 0.6659, 0.8247], ["O", "2i", -0.0001, 0.6671, 0.0816], ["O", "2i", 0.0026, 0.9858, 0.8145], ["O", "2i", 0.0372, 0.2283, 0.5753], ["O", "2i", 0.0738, 0.4176, 0.3122], ["O", "2i", 0.2274, 0.9041, 0.6233], ["O", "2i", 0.2318, 0.0841, 0.0041], ["O", "2i", 0.288, 0.7811, 0.3136], ["O", "2i", 0.2863, 0.5741, 0.4897], ["O", "2i", 0.3003, 0.7058, 0.9057], ["O", "2i", 0.3478, 0.212, 0.8141], ["O", "2i", 0.3548, 0.488, 0.1261], ["O", "2i", 0.3823, 0.1373, 0.2114], ["O", "2i", 0.402, 0.569, 0.6947], ["O", "2i", 0.4142, 0.1732, 0.447]], "relaxed_in": "r²SCAN", "starting_structure": "a measured one from the Crystallography Open Database"}, "ground_state": {"method": "r²SCAN", "program": "dft", "energy_above_hull_meV_per_atom": 7, "magnetic_order": "none"}, "notes_on_the_results": {"notes": ["The holes are so heavy that they may hop rather than move in bands, which the calculation assumes.", "The bands have a gap of 5.47 eV, against a gap of 5.46 eV without spin–orbit coupling.", "Within 0.3 eV of their top, the valence bands have maxima at the zone-boundary point k = (0, 0.5, −0.5) (one valley) and at the zone-boundary point k = (0.5, 0, −0.5) (one valley, 0.13 eV lower). Here k is in the reciprocal axes of the conventional cell. Valleys with a barrier of under 15 meV between them count as one. Where two bands cross, the interpolation can make the crossing look like a valley.", "The sums count the calculated bands' states within 1.2 eV of the band edges, with BoltzTraP2's limit on the Fermi function's argument (fd._FD_XMAX) set to 60. For the second set, our script finds the mean squared velocity at each energy in bins of 0.005 meV, on up to eight randomly shifted k-meshes.", "BoltzTraP2 interpolated the bands from 362 k-points that symmetry leaves distinct, and misses further points near the edges by about 1 meV. The crystal's lattice planes lie up to 12.0 Å apart, so each k-point near a band edge was put on a line of 12 across the zone, at right angles to those planes. As a check, the sums were repeated with lines of half as many, and with a Fourier series that is smoother from one line to the next, each time with other random shifts. That changes the given tables of Seebeck coefficients and conductivities by 4% or less, with a coefficient's size taken as at least 86 μV/K and at most 500.", "The values without an axis are for grains of all orientations side by side. In so low a symmetry the axes are the conductivity's principal ones, which are found anew at each doping and temperature. It can conduct under 5% as well along the third as it does at best, so the coefficient there is of little use.", "The highest power factor is sought among the dopings of 10¹⁷ to 10²¹ per cm³ that give the coefficient the carriers' own sign, and leave the Fermi level within 0.5 eV of the gap. At 900 K it is still rising at one of those limits.", "The remaining notes are on the crystal's structure and ground state.", "The crystal lies 7 meV per atom above another structure of this formula, a measured one (COD 2013549) in space group C2/m."]}, "run_times": {"this_property": ["r²SCAN+SOC single point with band energies, 2 runs (44 atoms, 18 k-points): 59 s (bands at 46 k-points) and 74 s (bands at 83 k-points) on 16 vCPUs.", "r²SCAN+SOC single point with band energies, 3 runs (44 atoms, 18 k-points, bands at 93 k-points): 3.3 to 6.1 min each on 16 vCPUs (Intel Xeon), summing to 15 min.", "BoltzTraP2, band interpolation and Boltzmann transport, 3 runs (44 atoms, 27 bands): from 27 s to 28 s (both of those: 362 irreducible k-points) on 4 vCPUs (AMD EPYC), summing to 83 s.", "BoltzTraP2, band interpolation and search for valleys (44 atoms, 27 bands, 89 irreducible k-points): 3 s on 4 vCPUs (AMD EPYC).", "Together these used 4.6 vCPU-hours."]}}